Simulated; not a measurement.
{"formula": "Na2W4O13", "space_group": "C2/m", "property": "refractive index and optical absorption", "method": {"name": "r²SCAN by independent particles, moved to HSE06's gap, without excitons, local fields, phonons or spin–orbit coupling", "program": "dft", "known_error": "In our tests on 54 crystals with direct gaps over 1.2 eV, it missed the refractive index measured below the gap by 3% on average, while Abbe numbers were about a quarter too high, and absorption near the edge was often only half the measured."}, "notes": ["If p, d or f levels of W form a band edge, spin–orbit coupling mixes them, which can brighten a weak or forbidden transition, though not one that parity forbids, and can shrink the spread between polarisations.", "The onsets share the error of HSE06's gap. In our tests on 25 oxides of early transition metals to which it gave 2 to 4 eV, HSE06 missed the measured gap, mostly an edge of absorption, by 0.4 eV on average, and was usually too wide.", "The remaining notes are on the crystal's structure and ground state.", "The gap in r²SCAN is typically 20 to 30% too narrow, by our tests."], "caution": "The crystal's structure or ground state is in some doubt; see the notes after the results.", "values": {"refractive_index_at_long_wavelengths": 2.13, "electronic_permittivity": 4.55, "refractive_index_at_589_nm": 2.23, "refractive_index_at_589_nm_by_polarisation": {"at 46° from a": 2.12, "at 39° from c": 2.19, "along b": 2.37}, "birefringence_at_long_wavelengths": 0.184, "birefringence_at_589_nm": 0.251, "abbe_number": 15, "onset_of_direct_absorption_at_1_per_μm_eV": 3.48, "onset_above_band_gap_eV": 0.93, "onset_of_direct_absorption_at_10_per_μm_eV": 3.54, "direct_absorption_at_589_nm_per_μm": 0, "efficiency_of_an_ideal_solar_cell_0.5_μm_thick_by_direct_absorption_percent": 1.0}, "structure": {"cell": {"a": 16.527, "b": 3.776, "c": 8.414, "beta": 96.15}, "sites": [["Na", "4i", 0.2877, 0, 0.8072], ["W", "4i", 0.0877, 0, 0.8704], ["W", "4i", 0.0984, 0, 0.4759], ["O", "2a", 0, 0, 0], ["O", "4i", -0.0011, 0, 0.6551], ["O", "4i", 0.1526, 0, 0.6937], ["O", "4i", 0.1722, 0, 0.0132], ["O", "4i", 0.1749, 0, 0.3499], ["O", "4i", 0.4057, 0, 0.5028], ["O", "4i", 0.4234, 0, 0.1442]], "relaxed_in": "r²SCAN", "starting_structure": "a calculated one from the Materials Project"}, "ground_state": {"method": "r²SCAN", "program": "dft", "energy_above_hull_meV_per_atom": 6, "magnetic_order": "none"}, "notes_on_the_results": {"notes": ["Every transition is moved up by 0.88 eV, which makes the least direct gap 3.34 eV, as in HSE06. The band gap in HSE06 is 2.55 eV, and without phonons nothing is absorbed between the two.", "The transition across r²SCAN's least direct gap, at Γ, is forbidden or nearly so: its Kane energy 2|p|²/m is under 0.01 eV. The first transition at that point whose mean Kane energy is 1 eV or more lies 0.19 eV higher.", "Some polarisation reaches 1 per μm at 3.47 eV, and at 3.89 eV all of them do, a spread of 0.42 eV. The first polarisation lies along b and the last at 31° from a, 90° apart.", "Up to 10 eV, the mean ε₂, smoothed, has peaks of 2.8 at 3.8 eV and 8.3 at 5.9 eV.", "Sunlight (AM1.5G) offers 5.6 mA/cm² above the band gap of 2.55 eV, of which a film 500 nm thick on a mirror, with no reflection at its front, absorbs 0.5 by direct transitions. With only the radiative loss of a perfect absorber with that gap, a film's efficiency would be 1.0%. With so indirect a gap a real film also absorbs with a phonon's help, as silicon does, and could be far more efficient.", "The remaining notes are on the crystal's structure and ground state.", "The crystal lies 6 meV per atom above another structure of this formula, one from the Materials Project in space group P-1."]}, "run_times": {"this_property": ["HSE06 single point with band energies (19 atoms, 36 k-points, bands at 3 k-points): 22 s on 16 vCPUs (AMD EPYC).", "r²SCAN single point with independent-particle optics, 2 runs (19 atoms, 80 k-points): 15 s (1 k-point for the optics, 48 empty bands) and 9.3 min (77 empty bands) on 4 vCPUs (AMD EPYC).", "Together these used 44 vCPU-minutes."]}}